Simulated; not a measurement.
{"formula": "CdSe", "space_group": "F-43m", "property": "the elastic constants, and the bulk, shear and Young's moduli, in a hybrid", "method": {"name": "small strains in a hybrid, starting from the crystal as relaxed in r²SCAN0", "program": "dft", "run_in": "r²SCAN0", "as_run": ["The DFT code strained the relaxed crystal in r²SCAN0. Its stresses are corrected for a coarse k-mesh by runs of r²SCAN."], "in_general": "The crystal is strained slightly along each independent direction, in the hybrid that relaxed it and its own magnetic order. Each cell's atoms are relaxed on a coarse k-mesh, and r²SCAN's change of stress on a fine one corrects for that, except in a magnetic or correlated insulator, or where a strain nearly closes r²SCAN's gap. The moduli are Hill's means at 0 K. The DFT code relaxes the crystal and each strained cell's atoms, and gives the stresses. Our own scripts combine them and fit the constants."}, "notes": ["The DFT code strained the relaxed crystal in r²SCAN0. Its stresses are corrected for a coarse k-mesh by runs of r²SCAN."], "structure": {"cell": {"a": 6.111}, "sites": [["Cd", "4a", 0, 0, 0], ["Se", "4c", 0.25, 0.25, 0.25]], "relaxed_in": "r²SCAN0", "starting_structure": "a calculated one from the Materials Project"}, "values": {"bulk_modulus_in_GPa": 54, "shear_modulus_in_GPa": 17, "Young's_modulus_in_GPa": 45}, "notes_on_the_results": {"notes": ["Elastic constants in GPa (atoms relaxed under strains of about 1%): C₁₁ = 67.0, C₁₂ = 48.2, C₄₄ = 24.2.", "A polycrystal, by Hill's mean: bulk modulus 54.5 GPa, shear modulus 16.5 GPa, Young's modulus 45.1 GPa, Poisson's ratio 0.36.", "Held at the hybrid's lattice and not its own, and with its atoms relaxed, r²SCAN gives a bulk modulus of 54.2 GPa and a shear modulus of 14.9 GPa."]}, "run_times": {"this_calculation": ["r²SCAN relaxation in a fixed cell for the elastic constants, 3 runs (2 atoms, 7×7×7 k-mesh): from 4 s (1 step) to 7 s (3 steps) on 4 vCPUs (AMD EPYC), summing to 17 s.", "r²SCAN0 relaxation in a fixed cell for the elastic constants, 2 runs (2 atoms, 5×5×5 k-mesh, 2 steps): 8 to 13 s each on 16 vCPUs (AMD EPYC).", "r²SCAN single point for the elastic constants, 4 runs (2 atoms): from 4 s (5×5×5 k-mesh) to 6 s (7×7×7 k-mesh) on 4 vCPUs (AMD EPYC), summing to 19 s.", "Together these used 8.0 vCPU-minutes."]}}